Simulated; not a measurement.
{"formula": "CaCoF5", "space_group": "C2/m", "property": "effective masses", "method": {"name": "r²SCAN+U without spin–orbit coupling or phonons, as the bare bands' conductivity masses, averaged over each edge's carriers at 300 K", "program": "The DFT code and BoltzTraP2 26.3.1"}, "notes": ["A carrier's mass is the harmonic mean over directions.", "The distance to the next band is the least at one k-point, among the states within 0.1 eV of the edge.", "The masses are averaged over magnetic domains.", "The moments are held in their order, which a real crystal may have lost at 300 K. Another order, even of nearly the same energy, can halve or double a heavy mass.", "Values are capped at 50 mₑ. A heavier mass is only rough, and the interpolation's noise can make it far too light.", "These masses can depend strongly on the U, and with the same U two codes differed by a quarter in one of our tests. Real carriers in such a crystal may hop as small polarons, which are left out.", "The remaining notes are on the crystal's structure and ground state.", "In our tests on five chlorides and bromides, the gap in r²SCAN with a U was up to 1.5 eV too narrow. We have tested no fluoride, whose gap may be several eV too narrow.", "r²SCAN+U can choose the wrong magnetic order, or give one to a crystal that really has none."], "caution": "Some of these results are doubtful; see the notes after them.", "values": {"electron_mass_mₑ": "over 50", "electron_masses_by_direction_mₑ": {"normal to the bc plane": 35, "along c": "over 50", "along b": "over 50"}, "electron_density_of_states_mass_mₑ": 26, "effective_density_of_conduction_states_at_300_K_per_cm3": 3.3e+21, "distance_to_the_next_conduction_band_of_its_spin_eV": 0.0, "hole_mass_mₑ": 4.3, "hole_masses_by_direction_mₑ": {"normal to the bc plane": 1.9, "along c": 10, "along b": 15}, "hole_density_of_states_mass_mₑ": 13, "effective_density_of_valence_states_at_300_K_per_cm3": 1.2e+21, "distance_to_the_next_valence_band_of_its_spin_eV": 0.01}, "structure": {"cell": {"a": 10.335, "b": 3.854, "c": 6.507, "beta": 128.34}, "sites": [["Ca", "2a", 0, 0, 0], ["Co", "2d", 0, 0.5, 0.5], ["F", "2c", 0, 0, 0.5], ["F", "4i", 0.2735, 0, 0.2902], ["F", "4i", 0.4889, 0, 0.1891]], "relaxed_in": "r²SCAN+U (U = 2.3 eV on Co)", "starting_structure": "a calculated one from the Open Quantum Materials Database"}, "ground_state": {"method": "r²SCAN+U", "program": "dft", "energy_above_hull_meV_per_atom": 23, "magnetic_order": "antiferromagnetic"}, "notes_on_the_results": {"notes": ["Electrons: 34.7 mₑ normal to the bc plane, 83 along c and 120 along b, with a harmonic mean of 61. Their density-of-states mass, with all bands and valleys, is 26.0 mₑ. At the edge's own wavevector, the next band of its spin lies 0.06 eV higher. Among the states within 0.1 eV of the edge, that vertical distance falls to zero.", "The magnetic cell is twice as large as the crystal's primitive cell. That folds the bands, so the next band can be the same one, brought from another wavevector.", "The remaining notes are on the crystal's structure and ground state.", "The crystal's relaxation began in space group Cm with 7 atoms in the primitive cell, and ended within 0.03 Å of the higher symmetry of space group C2/m.", "The crystal lies 23 meV per atom above another structure of this formula, one from OQMD in space group C2/c."], "on_the_method": {"known_error": "We have no test on magnets or on bands as narrow as its electrons' and holes', whose masses depend strongly on the functional and the U, and whose real carriers often hop as small polarons."}}, "run_times": {"this_property": ["r²SCAN+U single point with band energies, 5 runs (14 atoms, 225 k-points, spin-polarised): from 23 s (bands at 309 k-points) to 56 s (bands at 320 k-points) on 16 vCPUs, summing to 2.8 min.", "BoltzTraP2, band interpolation and Boltzmann transport (14 atoms, 10 bands, 460 irreducible k-points): 14 s on 4 vCPUs (AMD EPYC).", "Together these used 46 vCPU-minutes."]}}